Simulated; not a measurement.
{"formula": "Na2Zn3(SeO3)4", "space_group": "C2/c", "property": "relaxed structure and ground state", "method": {"name": "rVV10", "program": "VASP 6.6.1", "in_general": "The crystal is relaxed with density functional theory in VASP, a plane-wave PAW code, using rVV10, a nonlocal van der Waals functional, with spin. DFT starts from a learned potential's guess (PET-MAD or PET-OMat) where that lies near the starting structure, and from the starting structure too where the guess goes far. A few collinear magnetic orders are tried wherever a moment survives, and the relaxation keeps the starting symmetry unless such an order lowers it. All this is at 0 K, for perfectly ordered crystals, without zero-point energy, spin–orbit coupling or a Hubbard U. VASP gives the energies, forces and stresses, and our own optimiser moves the atoms and the cell, with the stress corrected for the finite cutoff."}, "values": {"volume_Å3_per_atom": 14.47, "density_g_per_cm3": 4.1, "formation_energy_eV_per_atom": -1.291, "band_gap_eV": 3.4, "least_direct_gap_eV": 3.42, "magnetic_order": "none"}, "structure": {"cell": {"a": 12.153, "b": 6.711, "c": 14.902, "beta": 90.66}, "sites": [["Na", "8f", 0.1269, 0.1409, 0.463], ["Zn", "4e", 0, 0.2345, 0.25], ["Zn", "8f", 0.0088, 0.3079, 0.8688], ["Se", "8f", 0.1427, 0.3242, 0.0676], ["Se", "8f", 0.1884, 0.1001, 0.7346], ["O", "8f", 0.0309, 0.4032, 0.1401], ["O", "8f", 0.0651, 0.2004, 0.9855], ["O", "8f", 0.1033, 0.0879, 0.6391], ["O", "8f", 0.1343, 0.3114, 0.7862], ["O", "8f", 0.1324, 0.0964, 0.2988], ["O", "8f", 0.1798, 0.4564, 0.5206]], "relaxed_in": "rVV10", "starting_structure": "a measured one from the Crystallography Open Database", "before_relaxation": {"space_group": "C2/c", "cell": {"a": 12.141, "b": 6.731, "c": 14.552, "beta": 90.17}, "sites": [["Na", "8f", 0.1274, 0.1345, 0.463], ["Zn", "4e", 0, 0.2201, 0.25], ["Zn", "8f", 0.005, 0.3173, 0.8678], ["Se", "8f", 0.1392, 0.3296, 0.0681], ["Se", "8f", 0.1821, 0.1061, 0.7315], ["O", "8f", 0.0286, 0.393, 0.1397], ["O", "8f", 0.0703, 0.2133, 0.9828], ["O", "8f", 0.1, 0.0855, 0.6373], ["O", "8f", 0.1248, 0.3113, 0.7776], ["O", "8f", 0.1312, 0.0825, 0.2971], ["O", "8f", 0.1694, 0.4487, 0.5275]]}}, "measured": ["Measured at 293 K: a = 12.141 Å, b = 6.731 Å, c = 14.552 Å and β = 90.17° (Lü et al., Journal of Solid State Chemistry, 2016; COD 1560651). The relaxed volume is 2.2% larger. In the measured cell, the relaxed fractional coordinates put every atom within 0.17 Å of its measured place."], "notes_on_the_results": {"notes": ["Relaxed Na₂Zn₃(SeO₃)₄: space group C2/c, 42 atoms in the primitive cell, 14.47 Å³ per atom, 4.10 g/cm³", "Neighbours: Na has 7 O (6 at 2.37 to 2.67 and 1 at 3.01 Å) [1 more O at 3.52 Å]. Zn1 and Zn2 have 4 O at 1.97 to 2.03 Å [ZnO₄, with angles of 91 to 124°]. Se1 and Se2 have 3 O at 1.69 to 1.82 Å [SeO₃ trigonal pyramid]. O1 has 1 Se at 1.82 Å, 2 Zn at 2.00 and 2.03 Å and 1 Na at 3.01 Å. O2 has 1 Se at 1.75 Å, 1 Zn at 2.00 Å (Se–O–Zn 128°) and 2 Na at 2.43 and 2.50 Å. O3 and O5 have 1 Se at 1.75 to 1.77 Å, 1 Zn at 1.99 to 2.01 Å (Se–O–Zn 114 to 118°) and 1 Na at 2.47 to 2.67 Å. O4 has 1 Se at 1.75 Å and 1 Zn at 1.97 Å (Se–O–Zn 124°). O6 has 1 Se at 1.69 Å and 2 Na at 2.37 and 2.45 Å. The shortest Na–Zn distance is 3.22 Å, Na–Na 3.50 Å and Zn–Zn 3.55 Å.", "Formation energy: −1.291 eV per atom, from bcc Na (space group Im-3m), hcp Zn (space group P6_3/mmc), trigonal Se (space group P3_121) and O₂ molecules.", "Magnetism: no moments survive from a start with parallel spins.", "Band gap (rVV10): 3.40 eV, indirect, from the zone-boundary point k = (1, 0, 0) to a point near k = (0.25, 0, −0.25). The least direct gap is 3.42 eV, at a point near k = (0.9, 0, −0.31). Here k is in the reciprocal axes of the conventional cell."]}, "run_times": {"this_calculation": ["The learned potential PET-MAD, first guess at the structure, which DFT may not use (42 atoms): 13 s on 4 vCPUs (Intel Xeon).", "VASP, rVV10 single point, 2 runs (42 atoms): 2.1 min (9 k-points, spin-polarised, light settings) and 5.4 min (30 k-points) on 32 vCPUs.", "The learned potential PET-OMat, finite-difference Hessian to precondition DFT's relaxation (42 atoms): 13 s on 4 vCPUs (Intel Xeon).", "VASP, rVV10 relaxation (42 atoms, 9 k-points, 5 steps): 8.6 min on 32 vCPUs (AMD EPYC).", "VASP, rVV10 single point with band energies (42 atoms, 16 k-points, bands at 111 k-points): 25 min on 32 vCPUs (AMD EPYC).", "Together these used 22 vCPU-hours."]}}